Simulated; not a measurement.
{"formula": "Mg4PtAu", "space_group": "P4/mmm", "property": "Bader charges", "method": {"name": "r²SCAN, with Bader's analysis of the density", "program": "our DFT code", "known_error": "In our tests on over 100 crystals, our DFT code's and VASP's mean charges of an element differed by 0.01 e in the median, and by about 0.3 e at most, in perchlorates, where our DFT code's match a calculation with all the electrons."}, "notes": ["A Bader charge is not an oxidation state: in a salt it's usually smaller, and in an alloy it also counts how the atoms share the space.", "Our own script averages the atoms' charges, and gives any maximum of the density on a bond between two like atoms of a non-metal or metalloid to those atoms.", "Electrons between the atoms, as in an electride, count as an atom's unless the density has a maximum there.", "The values leave out spin–orbit coupling."], "values": {"mean_charges_e": {"Mg": 1.5, "Pt": -3.28, "Au": -2.74}, "mean_basin_volumes_Å3": {"Mg": 7.4, "Pt": 48.9, "Au": 47.4}}, "structure": {"cell": {"a": 4.445, "c": 6.363}, "sites": [["Mg", "4i", 0, 0.5, 0.2403], ["Pt", "1a", 0, 0, 0], ["Au", "1d", 0.5, 0.5, 0.5]], "relaxed_in": "r²SCAN", "starting_structure": "a calculated one from the Alexandria database"}, "ground_state": {"method": "r²SCAN", "program": "our DFT code", "energy_above_hull_meV_per_atom": 73, "magnetic_order": "none"}, "run_times": {"this_property": ["Our DFT code, r²SCAN single point with Bader charges (6 atoms, 720 k-points): 16 s on 4 vCPUs (AMD EPYC)."]}}